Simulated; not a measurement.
{"formula": "LuRh2", "space_group": "Fd-3m", "property": "relaxed structure and ground state", "method": {"name": "vdW-DF-cx", "program": "VASP 6.6.1", "in_general": "The crystal is relaxed with density functional theory in VASP, a plane-wave PAW code, using vdW-DF-cx, a nonlocal van der Waals functional, with spin. DFT starts from a learned potential's guess (PET-MAD or PET-OMat) where that lies near the starting structure, and from the starting structure too where the guess goes far. A few collinear magnetic orders are tried wherever a moment survives, and the relaxation keeps the starting symmetry unless such an order lowers it. All this is at 0 K, for perfectly ordered crystals, without zero-point energy, spin–orbit coupling or a Hubbard U. VASP gives the energies, forces and stresses, and our own optimiser moves the atoms and the cell, with the stress corrected for the finite cutoff."}, "values": {"volume_Å3_per_atom": 16.75, "density_g_per_cm3": 12.59, "formation_energy_eV_per_atom": -0.731, "band_gap_eV": 0.0, "magnetic_order": "none"}, "structure": {"origin_choice": 2, "cell": {"a": 7.38}, "sites": [["Lu", "8a", 0.125, 0.125, 0.125], ["Rh", "16d", 0.5, 0.5, 0.5]], "relaxed_in": "vdW-DF-cx", "starting_structure": "a measured one from the Crystallography Open Database", "before_relaxation": {"space_group": "Fd-3m", "origin_choice": 2, "cell": {"a": 7.416}, "sites": [["Lu", "8a", 0.125, 0.125, 0.125], ["Rh", "16d", 0.5, 0.5, 0.5]]}}, "measured": ["Measured at an unlisted temperature: a = 7.416 Å (Transactions of the Metallurgical Society of AIME 236, 1509, 1966; COD 1537888). The relaxed volume is 1.4% smaller."], "notes_on_the_results": {"notes": ["Relaxed LuRh₂: space group Fd-3m, 6 atoms in the primitive cell, 16.75 Å³ per atom, 12.59 g/cm³", "Neighbours: Lu has 12 Rh at 3.06 Å and 4 Lu at 3.20 Å. Rh has 6 Rh at 2.61 Å and 6 Lu at 3.06 Å [icosahedron].", "Formation energy: −0.731 eV per atom, from hcp Lu (space group P6_3/mmc) and fcc Rh (space group Fm-3m).", "Magnetism: no moments. No lower state came from starting with parallel spins.", "Band gap (vdW-DF-cx): none, so it is a metal. The density of states at the Fermi level, averaged over about 0.1 eV, is 0.54 per eV per atom."]}, "run_times": {"this_calculation": ["VASP, vdW-DF-cx single point, 4 runs (6 atoms): from 33 s (4×4×4 k-mesh, spin-polarised, light settings) to 76 s (8×8×8 k-mesh) on 16 vCPUs, summing to 3.8 min.", "The learned potential PET-OMat, finite-difference Hessian to precondition DFT's relaxation (6 atoms): 8 s on 4 vCPUs (Intel Xeon).", "VASP, vdW-DF-cx relaxation (6 atoms, 6×6×6 k-mesh, 3 steps): 2.7 min on 16 vCPUs (Intel Xeon).", "VASP, vdW-DF-cx single point with band energies (6 atoms, 432 k-points, bands at 51 k-points): 65 s on 16 vCPUs (Intel Xeon).", "Together these used 2.0 vCPU-hours."]}}